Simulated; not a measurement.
{"formula": "BaBi2B4O10", "space_group": "P2_1/c", "property": "point defect", "of": {"defect": "Ba on Bi's site", "site": ["Bi", "4e", 0.273, 0.6493, 0.6283]}, "method": {"name": "HSE06 supercell at one k-point, with the atoms held where r²SCAN left them after a search in PBEsol, and corrected for its size", "program": "VASP 6.6.1, with our DFT code for the band gap and the permittivities, and pydefect 0.10.1 for the correction", "known_error": "This sort of defect wasn't checked systematically, but donors' levels deeper than 0.1 eV were 0.3 eV from measured ones on average, and anion vacancies' 0.5 eV; it binds localised holes less deeply than our study in r²SCAN, by up to 2 eV in the widest gaps."}, "notes": ["Charges from +1 to −1 were calculated, in a supercell of 136 atoms whose images lie 12.0 Å apart. There, at one mean-value k-point, away from Γ, VASP relaxed twelve defect structures with PBEsol, and then, with r²SCAN, the best at each charge that the defect held. A relaxation stops, often at its first step in the second functional, once it is predicted to gain under 4 meV more in the first or 8 meV in the second, and that gain is counted. One that runs out of steps may have up to 50 meV left. The size correction (after Kumagai and Oba) uses a static permittivity of 11.1 to 16.0 by axis. Of two sites it is on the one that is lowest at a charge of −1, by 0.25 eV in PBEsol. Its other charges were started only there, and on another site its levels may differ.", "This Ba has no valence electron left to give once the defect's charge is −1, so at +1 the further holes are on the host's atoms. Only the nearest neighbours are listed, so longer bonds may be left out.", "The remaining notes are on the crystal's structure and ground state.", "With spin–orbit coupling a gap in r²SCAN is usually too narrow, so it needn't be nearer the real one than the gap without."], "caution": "Some of these results are doubtful; see the notes after them.", "structure": {"cell": {"a": 10.173, "b": 6.392, "c": 12.491, "beta": 102.99}, "sites": [["Ba", "4e", 0.1276, 0.0936, 0.3765], ["Bi", "4e", 0.273, 0.6493, 0.6283], ["Bi", "4e", 0.4834, 0.178, 0.6169], ["B", "4e", 0.0063, 0.1094, 0.1048], ["B", "4e", 0.1971, 0.1292, 0.659], ["B", "4e", 0.2166, 0.5842, 0.3276], ["B", "4e", 0.3879, 0.2049, 0.8297], ["O", "4e", 0.0556, 0.5818, 0.6374], ["O", "4e", 0.0889, 0.2353, 0.5766], ["O", "4e", 0.1264, 0.6641, 0.3996], ["O", "4e", 0.1323, 0.0083, 0.73], ["O", "4e", 0.2733, 0.5024, 0.0966], ["O", "4e", 0.2874, 0.7272, 0.7982], ["O", "4e", 0.2889, 0.2124, 0.2257], ["O", "4e", 0.313, 0.0653, 0.8885], ["O", "4e", 0.4385, 0.124, 0.4054], ["O", "4e", 0.4959, 0.0965, 0.7901]], "relaxed_in": "r²SCAN", "starting_structure": "a calculated one from the Materials Project"}, "values": {"host_band_gap_eV": 4.7, "stable_charges": [1, 0, -1], "further_charges_may_be_stable": true, "transition_levels": [{"charges": "+1/0", "above_valence_band_eV": 0.36, "below_conduction_band_eV": 4.34}, {"charges": "0/-1", "above_valence_band_eV": 0.7, "below_conduction_band_eV": 4.0}]}, "ground_state": {"method": "r²SCAN", "program": "our DFT code", "energy_above_hull_meV_per_atom": 0, "magnetic_order": "none"}, "notes_on_the_results": {"notes": ["VASP then ran HSE06 on four of the defect's structures and on the perfect cell, with the atoms held. Those are the states that were stable in r²SCAN or might become so, and the hybrid hasn't tested any other charge. The valence-band top is the perfect cell's highest level, moved by r²SCAN's step from its k-point to the true top, and the gap of 4.7 eV is HSE06's by our DFT code. These values leave out spin–orbit coupling, which narrows the ground state's gap by 0.41 eV.", "As the Fermi level rises through the gap, the defect's charge goes from +1 to 0, then −1. (+1/0) lies 0.36 eV above the valence-band top and 4.34 eV below the conduction-band bottom. (0/−1) lies 0.70 eV above the valence-band top and 4.00 eV below the conduction-band bottom.", "Counting from the valence-band top, the study from r²SCAN's energies, in the same gap, has (0/−1) at 1.23 eV. That study's energy at a charge of 0 isn't plain r²SCAN's, whose self-interaction tends to spread a carrier. The trapped hole's energy is taken from its orbital, as calculated in the same structure without that carrier.", "At a charge of −1, it has 7 O at 2.54 to 3.01 Å, where Bi had 6 O at 2.15 to 2.91 Å, and lies 0.4 Å off the site. At a charge of 0, with one unpaired electron and 57% of the atoms' spin on two O and one Bi, it has 7 O at 2.54 to 3.01 Å, where Bi had 6 O at 2.15 to 2.91 Å, and lies 0.4 Å off the site. At a charge of +1, it has 7 O at 2.57 to 2.83 Å, where Bi had 5 O at 2.15 to 2.60 Å, and lies 0.6 Å off the site, and two O have formed a bond of 1.54 Å.", "At a charge of +1, HSE06 leaves a force of 0.9 eV/Å, net of any in the perfect cell, on an atom, so that state might gain up to some tenths of an eV by relaxing. With self-interaction taken out, the study in r²SCAN traps a hole 1.23 eV from the valence-band top, at a charge of 0. Methods can differ by half an eV or more on such a carrier, even on one structure.", "No starting structure put a second hole into the first one's distortion, so a state with two may lie lower than any here, which would deepen its level or add one.", "In the study in r²SCAN, the last hole at a charge of +1 is bound hardly more deeply, if at all, than one that traps itself in the perfect crystal, which gains 0.51 eV with its self-interaction avoided. So it may belong or pass to the host, and that charge may not be stable. In such a compound of Bi, HSE06's gap may be too wide as well as too narrow, and the levels' depths err with it.", "The remaining notes are on the crystal's structure and ground state.", "The ground state's band edges weren't searched for again with spin–orbit coupling, so its gap with that may be too wide.", "Without spin–orbit coupling, a wide gap in r²SCAN of an oxide of Bi is typically within about 10% of the measured edge of absorption."]}, "run_times": {"this_property": ["Our DFT code, r²SCAN single point (68 atoms, 18 k-points): 20 s on 16 vCPUs (AMD EPYC).", "Our DFT code, HSE06 single point with band energies (68 atoms, 12 k-points, bands at 2 k-points): 6.1 min on 32 vCPUs (AMD EPYC).", "Our DFT code, r²SCAN single point with band energies (68 atoms, 30 k-points, bands at 4 k-points): 18 s on 16 vCPUs (AMD EPYC).", "Our DFT code, r²SCAN DFPT Γ-point phonons, permittivity and Born charges with their ground state (68 atoms, 18 k-points, further k-points of its own for the field's response): 7.0 min on 16 vCPUs (AMD EPYC).", "pydefect, finite-size charge corrections, 24 runs: 2 to 6 s each on 4 vCPUs, summing to 86 s.", "Its runs, timed or not, include those on the perfect crystal, and the semilocal search for the defect's structures."]}}